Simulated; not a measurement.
{"formula": "TiW", "space_group": "Amm2", "property": "vacancy", "of": {"defect": "Ti vacancy", "site": ["Ti", "4d", 0, 0.2336, 0.7402], "charge": 0}, "method": {"name": "r²SCAN supercell, relaxed in a fixed cell", "program": "dft", "known_error": "In 25 pure metals the vacancy's energy was 0.3 eV from the measured one on average and up to 1.1 eV off; no alloy or metallic compound was checked, and of magnetic compounds only two oxides, whose O vacancies were 0.3 and 0.9 eV too high."}, "notes": ["It is in a supercell of 64 atoms that repeats every 11.0 Å.", "An element's sites are numbered in the order in which the structure lists them.", "The values leave out spin–orbit coupling."], "caution": "Some of these results are doubtful; see the notes after them.", "structure": {"cell": {"a": 4.477, "b": 6.385, "c": 8.997}, "sites": [["Ti", "2a", 0, 0, 0], ["Ti", "2b", 0.5, 0, 0.2334], ["Ti", "4d", 0, 0.2336, 0.7402], ["W", "2a", 0, 0, 0.4856], ["W", "2b", 0.5, 0, 0.7443], ["W", "4e", 0.5, 0.2465, 0.4894]], "relaxed_in": "r²SCAN", "starting_structure": "a calculated one from the Open Quantum Materials Database"}, "values": {"formation_energy_with_its_atom_put_in_its_element_eV": 2.98, "the_same_with_no_atom_moved_eV": 3.43, "element_as": "ω-Ti (space group P6/mmm, lower in r²SCAN than its usual form)", "change_of_net_moment_muB": 0.0}, "ground_state": {"method": "r²SCAN", "program": "dft", "energy_above_hull_meV_per_atom": 45, "magnetic_order": "none"}, "notes_on_the_results": {"notes": ["Of the sites that DFT relaxed, the cheapest is Ti3.", "Relaxing moves the nearest atoms: 8 W by between 0.07 Å inwards and 0.04 Å outwards; 5 Ti by between 0.22 Å inwards and 0.07 Å outwards.", "A learned potential (PET-OMat) gave DFT its first guesses, and found no other low minimum by pushing the atoms around this vacancy. Also relaxed: Ti1, 0.01 eV higher (its largest move is Ti's 0.20 Å); Ti2, 0.29 eV higher (its largest move is Ti's 0.22 Å). Part of that comparison is only on the relaxation's coarser k-points.", "The crystal lies above a mixture that has elemental Ti, so Ti's chemical potential in it may be above the element's, which would raise the energy by as much."]}, "run_times": {"this_property": ["The learned potential PET-OMat, relaxations of a supercell with a vacancy (63 atoms, 3 defect positions): 27 s on 16 vCPUs (Intel Xeon).", "r²SCAN relaxation in a fixed cell, 4 runs (3×3×3 k-mesh): from 58 s to 1.9 min (both of those: 63 atoms, 6 steps) on 16 vCPUs, summing to 5.8 min.", "r²SCAN single point, 12 runs: from 27 s (8 atoms, 1,536 k-points) to 8.4 min (63 atoms, 192 k-points) on 16 vCPUs, summing to 46 min.", "r²SCAN single point (8 atoms, 216 k-points): 22 s on 4 vCPUs (Intel Xeon).", "Together these used 14 vCPU-hours.", "Its runs, timed or not, include those on the perfect crystal, but not any shared ones behind its element's energy."]}}